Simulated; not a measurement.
{"formula": "Sr2Y2Cu2O7", "space_group": "Ima2", "property": "Bader charges", "method": {"name": "r²SCAN+U (U = 3 eV on Cu), with Bader's analysis of the density", "program": "our DFT code", "known_error": "In our tests on over 100 crystals, our DFT code's and VASP's mean charges of an element differed by 0.01 e in the median, and by about 0.3 e at most, in perchlorates, where our DFT code's match a calculation with all the electrons."}, "notes": ["Sites are numbered by element in the order of the structure's list, and are given only where an element's atoms differ by 0.05 e or more.", "A Bader charge is not an oxidation state: in a salt it's usually smaller, and in an alloy it also counts how the atoms share the space.", "Our own script averages the atoms' charges, and gives any maximum of the density on a bond between two like atoms of a non-metal or metalloid to those atoms.", "The remaining notes are on the crystal's structure and ground state.", "In our tests on ten oxides and oxychlorides of divalent Cu, the gap in r²SCAN with a U missed measured ones by 0.4 eV on average, and was from 1.0 too narrow to 0.4 too wide.", "r²SCAN+U can choose the wrong magnetic order, or give one to a crystal that really has none."], "values": {"mean_charges_e": {"Sr": 1.59, "Y": 2.17, "Cu": 1.1, "O": -1.39}, "charges_of_unlike_sites_e": {"Y1": 2.23, "Y2": 2.11, "O1": -1.48, "O2": -1.33, "O3": -1.32, "O4": -1.48}, "mean_basin_volumes_Å3": {"Sr": 16.5, "Y": 13.2, "Cu": 9.4, "O": 14.0}}, "structure": {"cell": {"a": 24.446, "b": 5.384, "c": 5.361}, "sites": [["Sr", "8c", 0.1406, 0.0076, 0], ["Y", "4a", 0, 0, 0.0065], ["Y", "4b", 0.25, 0.5376, 0.958], ["Cu", "8c", 0.0691, 0.4999, 0.0059], ["O", "4b", 0.25, 0.5595, 0.5412], ["O", "8c", 0.0582, 0.2503, 0.2566], ["O", "8c", 0.0604, 0.7508, 0.2553], ["O", "8c", 0.1643, 0.0241, 0.5191]], "relaxed_in": "r²SCAN+U (U = 3 eV on Cu)", "starting_structure": "a calculated one from the Alexandria database"}, "ground_state": {"method": "r²SCAN+U", "program": "our DFT code", "energy_above_hull_meV_per_atom": 75, "magnetic_order": "antiferromagnetic"}, "run_times": {"this_property": ["Our DFT code, r²SCAN+U single point with Bader charges (26 atoms, 100 k-points, spin-polarised): 3.0 min on 16 vCPUs (Intel Xeon)."]}}